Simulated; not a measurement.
{"series": "ZrO2 with 1 uncompensated anion vacancy, in a cell of 32 formula units, as a (001) film", "what_changes": "the strain", "about": "These values are gathered from the members' own records, and the series may have further members that aren't given here. A pair of members is compared in the methods that have both. The methods disagree on it if two put it in opposite orders, each by more than any stated margin, and it's otherwise too close to tell if one is within that margin. Signs are counted likewise. A percentage is null where the mean size is within the margin. Agreement between methods doesn't show that they're right.", "quantities": [{"quantity": "the monoclinic (P2₁/c) phase's energy over that of the polar phase in the film's named orientation, in meV per formula unit", "methods_and_checks": ["DFT, from structures that the learned potential PET-MAD proposed. Each semilocal functional has its own relaxations, and any other method is a single point on those of r²SCAN+rVV10. A film is a bulk cell, strained from its own composition's stress-free polar phase. This phase takes its lowest orientation on that plane in r²SCAN+rVV10, while the polar one that it's set against isn't turned. The other methods mostly keep that orientation, which needn't be their lowest. The nearest checks against measurements follow, for r²SCAN+rVV10. The tetragonal phase's energy over the monoclinic's at 0 K, against the heats of that change in hot HfO2 and ZrO2: 28% too high on 2 values (mark 30%); the change is 98% off. This missed our marks. Whether the dopants with which one lab found a high remanent polarisation (Y, La, Sr, Ba, Nd, Sm and Er) favour polar over monoclinic HfO2, at 6.25%, more than those with a low one (Al, Ga, In, Mg, Co and Ni): 42 of 42 pairs go the right way. This met our marks. The order within either group wasn't tested. Which way HfO2's phases move with more Y, Sr, Ba, Mg or Ce, against experiment: 5 of 6 go the right way. This met our marks. The wrong one is Mg's."], "members": [{"member": "-2%", "r²SCAN+rVV10": -20.8, "r²SCAN": -35.5, "PBEsol": -36.4, "LDA": -23.0, "HSE06": -43.3}, {"member": "0%", "r²SCAN+rVV10": -25.1, "r²SCAN": -38.4, "PBEsol": -42.0, "LDA": -29.9, "HSE06": -48.6}, {"member": "2%", "r²SCAN+rVV10": -57.9, "r²SCAN": -75.0, "PBEsol": -76.2, "LDA": -63.6, "HSE06": -94.8}], "agreement": {"margin": 2.0, "all methods": {"on_each_member's_sign": {"agree": 3, "disagree": 0}, "on_each_pair's_order": {"agree": 3, "disagree": 0}}, "r²SCAN against r²SCAN+rVV10": {"on_each_member's_sign": {"agree": 3, "disagree": 0}, "on_each_pair's_order": {"agree": 3, "disagree": 0}, "mean_difference": -15.0, "mean_absolute_difference_as_percent_of_the_mean_size": 43.4, "mean_absolute_difference_in_changes_between_members_as_percent_of_their_mean_size": 10.2}, "PBEsol against r²SCAN+rVV10": {"on_each_member's_sign": {"agree": 3, "disagree": 0}, "on_each_pair's_order": {"agree": 3, "disagree": 0}, "mean_difference": -16.9, "mean_absolute_difference_as_percent_of_the_mean_size": 48.9, "mean_absolute_difference_in_changes_between_members_as_percent_of_their_mean_size": 7.3}, "LDA against r²SCAN+rVV10": {"on_each_member's_sign": {"agree": 3, "disagree": 0}, "on_each_pair's_order": {"agree": 3, "disagree": 0}, "mean_difference": -4.23, "mean_absolute_difference_as_percent_of_the_mean_size": 12.2, "mean_absolute_difference_in_changes_between_members_as_percent_of_their_mean_size": 9.4}, "HSE06 against r²SCAN+rVV10": {"on_each_member's_sign": {"agree": 3, "disagree": 0}, "on_each_pair's_order": {"agree": 3, "disagree": 0}, "mean_difference": -27.6, "mean_absolute_difference_as_percent_of_the_mean_size": 79.9, "mean_absolute_difference_in_changes_between_members_as_percent_of_their_mean_size": 38.8}}}, {"quantity": "the tetragonal (P4₂/nmc) phase's energy over that of the polar phase in the film's named orientation, in meV per formula unit", "methods_and_checks": ["DFT, from structures that the learned potential PET-MAD proposed. Each semilocal functional has its own relaxations, and any other method is a single point on those of r²SCAN+rVV10. A film is a bulk cell, strained from its own composition's stress-free polar phase. This phase takes its lowest orientation on that plane in r²SCAN+rVV10, while the polar one that it's set against isn't turned. The other methods mostly keep that orientation, which needn't be their lowest. The nearest checks against measurements follow, for r²SCAN+rVV10. The tetragonal phase's energy over the monoclinic's at 0 K, against the heats of that change in hot HfO2 and ZrO2: 28% too high on 2 values (mark 30%); the change is 98% off. This missed our marks. Whether the dopants with which one lab found a high remanent polarisation (Y, La, Sr, Ba, Nd, Sm and Er) favour polar over monoclinic HfO2, at 6.25%, more than those with a low one (Al, Ga, In, Mg, Co and Ni): 42 of 42 pairs go the right way. This met our marks. The order within either group wasn't tested. Which way HfO2's phases move with more Y, Sr, Ba, Mg or Ce, against experiment: 5 of 6 go the right way. This met our marks. The wrong one is Mg's."], "members": [{"member": "-2%", "r²SCAN+rVV10": 13.3, "r²SCAN": 18.3, "PBEsol": 11.8, "LDA": -7.9, "HSE06": 17.7}, {"member": "0%", "r²SCAN+rVV10": 30.2, "r²SCAN": 32.1, "PBEsol": 31.5, "LDA": 21.4, "HSE06": 34.5}, {"member": "2%", "note": "Its own record lists a doubt. The cell that is listed as tetragonal is so only on average. It has distorted with the cell's own period, and only 0% of the Hf and Zr that could have eight bonds keep them. An undistorted tetragonal phase would lie higher. In PBEsol, the tetragonal phase distorted past our own limits for counting it as that phase.", "r²SCAN+rVV10": -12.7, "r²SCAN": -29.3, "LDA": -17.0, "HSE06": -47.5}], "agreement": {"margin": 2.0, "all methods": {"on_each_member's_sign": {"agree": 2, "disagree": 1}, "on_each_pair's_order": {"agree": 3, "disagree": 0}}, "r²SCAN against r²SCAN+rVV10": {"on_each_member's_sign": {"agree": 3, "disagree": 0}, "on_each_pair's_order": {"agree": 3, "disagree": 0}, "mean_difference": -3.23, "mean_absolute_difference_as_percent_of_the_mean_size": 41.8, "mean_absolute_difference_in_changes_between_members_as_percent_of_their_mean_size": 50.3}, "LDA against r²SCAN+rVV10": {"on_each_member's_sign": {"agree": 2, "disagree": 1}, "on_each_pair's_order": {"agree": 3, "disagree": 0}, "mean_difference": -11.4, "mean_absolute_difference_as_percent_of_the_mean_size": 61.0, "mean_absolute_difference_in_changes_between_members_as_percent_of_their_mean_size": 39.4}, "HSE06 against r²SCAN+rVV10": {"on_each_member's_sign": {"agree": 3, "disagree": 0}, "on_each_pair's_order": {"agree": 3, "disagree": 0}, "mean_difference": -8.7, "mean_absolute_difference_as_percent_of_the_mean_size": 77.4, "mean_absolute_difference_in_changes_between_members_as_percent_of_their_mean_size": 91.4}, "PBEsol against r²SCAN+rVV10": {"on_each_member's_sign": {"agree": 2, "disagree": 0}, "on_each_pair's_order": {"agree": 1, "disagree": 0}, "mean_difference": -0.1, "mean_absolute_difference_as_percent_of_the_mean_size": 6.4, "mean_absolute_difference_in_changes_between_members_as_percent_of_their_mean_size": 16.6}}}, {"quantity": "the best-oriented polar phase's energy over that of the polar phase in the film's named orientation, in meV per formula unit", "methods_and_checks": ["DFT, from structures that the learned potential PET-MAD proposed. Each semilocal functional has its own relaxations, and any other method is a single point on those of r²SCAN+rVV10. A film is a bulk cell, strained from its own composition's stress-free polar phase. This phase takes its lowest orientation on that plane in r²SCAN+rVV10, while the polar one that it's set against isn't turned. The other methods mostly keep that orientation, which needn't be their lowest. The nearest checks against measurements follow, for r²SCAN+rVV10. The tetragonal phase's energy over the monoclinic's at 0 K, against the heats of that change in hot HfO2 and ZrO2: 28% too high on 2 values (mark 30%); the change is 98% off. This missed our marks. Whether the dopants with which one lab found a high remanent polarisation (Y, La, Sr, Ba, Nd, Sm and Er) favour polar over monoclinic HfO2, at 6.25%, more than those with a low one (Al, Ga, In, Mg, Co and Ni): 42 of 42 pairs go the right way. This met our marks. The order within either group wasn't tested. Which way HfO2's phases move with more Y, Sr, Ba, Mg or Ce, against experiment: 5 of 6 go the right way. This met our marks. The wrong one is Mg's."], "members": [{"member": "-2%", "r²SCAN+rVV10": -21.6, "r²SCAN": -20.9, "PBEsol": -21.1, "LDA": -22.6, "HSE06": -18.1}, {"member": "0%", "r²SCAN+rVV10": 0.0, "r²SCAN": 0.0, "PBEsol": 0.0, "LDA": 0.0, "HSE06": 0.0}, {"member": "2%", "r²SCAN+rVV10": -8.8, "r²SCAN": -9.2, "PBEsol": -7.8, "LDA": -6.6, "HSE06": -10.5}], "agreement": {"margin": 2.0, "all methods": {"on_each_member's_sign": {"agree": 2, "disagree": 0, "too_close_to_tell": 1}, "on_each_pair's_order": {"agree": 3, "disagree": 0}}, "r²SCAN against r²SCAN+rVV10": {"on_each_member's_sign": {"agree": 2, "disagree": 0, "too_close_to_tell": 1}, "on_each_pair's_order": {"agree": 3, "disagree": 0}, "mean_difference": 0.1, "mean_absolute_difference_as_percent_of_the_mean_size": 3.6, "mean_absolute_difference_in_changes_between_members_as_percent_of_their_mean_size": 5.1}, "PBEsol against r²SCAN+rVV10": {"on_each_member's_sign": {"agree": 2, "disagree": 0, "too_close_to_tell": 1}, "on_each_pair's_order": {"agree": 3, "disagree": 0}, "mean_difference": 0.5, "mean_absolute_difference_as_percent_of_the_mean_size": 4.9, "mean_absolute_difference_in_changes_between_members_as_percent_of_their_mean_size": 4.6}, "LDA against r²SCAN+rVV10": {"on_each_member's_sign": {"agree": 2, "disagree": 0, "too_close_to_tell": 1}, "on_each_pair's_order": {"agree": 3, "disagree": 0}, "mean_difference": 0.4, "mean_absolute_difference_as_percent_of_the_mean_size": 10.5, "mean_absolute_difference_in_changes_between_members_as_percent_of_their_mean_size": 14.8}, "HSE06 against r²SCAN+rVV10": {"on_each_member's_sign": {"agree": 2, "disagree": 0, "too_close_to_tell": 1}, "on_each_pair's_order": {"agree": 3, "disagree": 0}, "mean_difference": 0.6, "mean_absolute_difference_as_percent_of_the_mean_size": 17.1, "mean_absolute_difference_in_changes_between_members_as_percent_of_their_mean_size": 24.1}}}, {"quantity": "the polar phase's gap, in eV", "methods_and_checks": ["DFT, from structures that the learned potential PET-MAD proposed. Each semilocal functional has its own relaxations, and any other method is a single point on those of r²SCAN+rVV10. A film is a bulk cell, strained from its own composition's stress-free polar phase. The gap counts a defect's level. The nearest checks against measurements follow. The HSE06 gap, against a film of Hf0.5Zr0.5O2: 6% too high on 1 value (mark 10%). This met our marks."], "members": [{"member": "-2%", "r²SCAN+rVV10": 1.76, "r²SCAN": 1.74, "PBEsol": 1.41, "LDA": 1.37, "HSE06": 2.39}, {"member": "0%", "r²SCAN+rVV10": 1.69, "r²SCAN": 1.67, "PBEsol": 1.35, "LDA": 1.32, "HSE06": 2.32}, {"member": "2%", "r²SCAN+rVV10": 1.6, "r²SCAN": 1.58, "PBEsol": 1.27, "LDA": 1.24, "HSE06": 2.22}], "agreement": {"margin": 0.03, "all methods": {"on_each_member's_sign": {"agree": 3, "disagree": 0}, "on_each_pair's_order": {"agree": 3, "disagree": 0}}, "r²SCAN against r²SCAN+rVV10": {"on_each_member's_sign": {"agree": 3, "disagree": 0}, "on_each_pair's_order": {"agree": 3, "disagree": 0}, "mean_difference": -0.02, "mean_absolute_difference_as_percent_of_the_mean_size": 1.2, "mean_absolute_difference_in_changes_between_members_as_percent_of_their_mean_size": 0.0}, "PBEsol against r²SCAN+rVV10": {"on_each_member's_sign": {"agree": 3, "disagree": 0}, "on_each_pair's_order": {"agree": 3, "disagree": 0}, "mean_difference": -0.34, "mean_absolute_difference_as_percent_of_the_mean_size": 20.2, "mean_absolute_difference_in_changes_between_members_as_percent_of_their_mean_size": 12.5}, "LDA against r²SCAN+rVV10": {"on_each_member's_sign": {"agree": 3, "disagree": 0}, "on_each_pair's_order": {"agree": 3, "disagree": 0}, "mean_difference": -0.373, "mean_absolute_difference_as_percent_of_the_mean_size": 22.2, "mean_absolute_difference_in_changes_between_members_as_percent_of_their_mean_size": 18.7}, "HSE06 against r²SCAN+rVV10": {"on_each_member's_sign": {"agree": 3, "disagree": 0}, "on_each_pair's_order": {"agree": 3, "disagree": 0}, "mean_difference": 0.627, "mean_absolute_difference_as_percent_of_the_mean_size": 37.2, "mean_absolute_difference_in_changes_between_members_as_percent_of_their_mean_size": 6.3}}}, {"quantity": "the barrier to uniform reversal by the tetragonal structure, in meV per formula unit", "methods_and_checks": ["DFT, from structures that the learned potential PET-MAD proposed. Each semilocal functional has its own relaxations, and any other method is a single point on those of r²SCAN+rVV10. A film is a bulk cell, strained from its own composition's stress-free polar phase. A barrier is its top over the starting state, so it leaves out the larger climb from any lower structure on the way. Barriers have no measured values. The nearest checks against measurements follow, for r²SCAN+rVV10. The steepest slope of a uniform reversal's energy against its polarisation, on the route where it's least, against the coercive fields along c of (111) HfO2 films with Ce, Y or Zr: 7.7 times as large on 5 values (mark 50%). This missed our marks. Films switch by nuclei and moving walls."], "members": [{"member": "-2%", "r²SCAN+rVV10": 43.6, "r²SCAN": 42.2, "PBEsol": 41.2, "LDA": 36.8, "HSE06": 39.6}, {"member": "0%", "r²SCAN+rVV10": 43.1, "r²SCAN": 41.2, "PBEsol": 43.4, "LDA": 42.0, "HSE06": 41.2}, {"member": "2%", "note": "Its own record lists a doubt. In LDA, the top of the route by the tetragonal structure didn't settle, so it has no value there. In r²SCAN the band by the tetragonal structure settled on another way than in r²SCAN+rVV10, so its top (17.5 meV per formula unit) isn't counted as this route's barrier. In PBEsol the band by the tetragonal structure settled on another way than in r²SCAN+rVV10, so its top (42.3 meV per formula unit) isn't counted as this route's barrier. In LDA the band by the tetragonal structure settled on another way than in r²SCAN+rVV10, so its top isn't counted as this route's barrier.", "r²SCAN+rVV10": 41.0, "HSE06": 40.5}], "agreement": {"margin": 2.0, "all methods": {"on_each_member's_sign": {"agree": 3, "disagree": 0}, "on_each_pair's_order": {"agree": 0, "disagree": 0, "too_close_to_tell": 3}}, "HSE06 against r²SCAN+rVV10": {"on_each_member's_sign": {"agree": 3, "disagree": 0}, "on_each_pair's_order": {"agree": 0, "disagree": 0, "too_close_to_tell": 3}, "mean_difference": -2.13, "mean_absolute_difference_as_percent_of_the_mean_size": 5.0, "mean_absolute_difference_in_changes_between_members_as_percent_of_their_mean_size": null}, "r²SCAN against r²SCAN+rVV10": {"on_each_member's_sign": {"agree": 2, "disagree": 0}, "on_each_pair's_order": {"agree": 0, "disagree": 0, "too_close_to_tell": 1}, "mean_difference": -1.65, "mean_absolute_difference_as_percent_of_the_mean_size": 3.8, "mean_absolute_difference_in_changes_between_members_as_percent_of_their_mean_size": null}, "PBEsol against r²SCAN+rVV10": {"on_each_member's_sign": {"agree": 2, "disagree": 0}, "on_each_pair's_order": {"agree": 0, "disagree": 0, "too_close_to_tell": 1}, "mean_difference": -1.05, "mean_absolute_difference_as_percent_of_the_mean_size": 3.1, "mean_absolute_difference_in_changes_between_members_as_percent_of_their_mean_size": null}, "LDA against r²SCAN+rVV10": {"on_each_member's_sign": {"agree": 2, "disagree": 0}, "on_each_pair's_order": {"agree": 0, "disagree": 0, "too_close_to_tell": 1}, "mean_difference": -3.95, "mean_absolute_difference_as_percent_of_the_mean_size": 9.1, "mean_absolute_difference_in_changes_between_members_as_percent_of_their_mean_size": null}}}, {"quantity": "the barrier to uniform reversal across the cation planes, in meV per formula unit", "methods_and_checks": ["DFT, from structures that the learned potential PET-MAD proposed. Each semilocal functional has its own relaxations, and any other method is a single point on those of r²SCAN+rVV10. A film is a bulk cell, strained from its own composition's stress-free polar phase. A barrier is its top over the starting state, so it leaves out the larger climb from any lower structure on the way. Barriers have no measured values. The nearest checks against measurements follow, for r²SCAN+rVV10. The steepest slope of a uniform reversal's energy against its polarisation, on the route where it's least, against the coercive fields along c of (111) HfO2 films with Ce, Y or Zr: 7.7 times as large on 5 values (mark 50%). This missed our marks. Films switch by nuclei and moving walls."], "members": [{"member": "-2%", "r²SCAN+rVV10": 107.0, "r²SCAN": 119.2, "PBEsol": 108.8, "LDA": 106.4, "HSE06": 137.2}, {"member": "0%", "r²SCAN+rVV10": 121.4, "r²SCAN": 136.5, "PBEsol": 126.0, "LDA": 118.9, "HSE06": 157.7}, {"member": "2%", "r²SCAN+rVV10": 122.1, "r²SCAN": 142.9, "PBEsol": 124.4, "LDA": 108.1, "HSE06": 166.0}], "agreement": {"margin": 2.0, "all methods": {"on_each_member's_sign": {"agree": 3, "disagree": 0}, "on_each_pair's_order": {"agree": 1, "disagree": 1, "too_close_to_tell": 1}}, "r²SCAN against r²SCAN+rVV10": {"on_each_member's_sign": {"agree": 3, "disagree": 0}, "on_each_pair's_order": {"agree": 2, "disagree": 0, "too_close_to_tell": 1}, "mean_difference": 16.0, "mean_absolute_difference_as_percent_of_the_mean_size": 13.7, "mean_absolute_difference_in_changes_between_members_as_percent_of_their_mean_size": 57.0}, "PBEsol against r²SCAN+rVV10": {"on_each_member's_sign": {"agree": 3, "disagree": 0}, "on_each_pair's_order": {"agree": 2, "disagree": 0, "too_close_to_tell": 1}, "mean_difference": 2.9, "mean_absolute_difference_as_percent_of_the_mean_size": 2.5, "mean_absolute_difference_in_changes_between_members_as_percent_of_their_mean_size": 18.5}, "LDA against r²SCAN+rVV10": {"on_each_member's_sign": {"agree": 3, "disagree": 0}, "on_each_pair's_order": {"agree": 1, "disagree": 0, "too_close_to_tell": 2}, "mean_difference": -5.7, "mean_absolute_difference_as_percent_of_the_mean_size": 4.9, "mean_absolute_difference_in_changes_between_members_as_percent_of_their_mean_size": 88.7}, "HSE06 against r²SCAN+rVV10": {"on_each_member's_sign": {"agree": 3, "disagree": 0}, "on_each_pair's_order": {"agree": 2, "disagree": 0, "too_close_to_tell": 1}, "mean_difference": 36.8, "mean_absolute_difference_as_percent_of_the_mean_size": 31.5, "mean_absolute_difference_in_changes_between_members_as_percent_of_their_mean_size": 90.7}}}, {"quantity": "the barrier on the lowest free path found, in meV per formula unit", "methods_and_checks": ["DFT, from structures that the learned potential PET-MAD proposed. Each semilocal functional has its own relaxations, and any other method is a single point on those of r²SCAN+rVV10. A film is a bulk cell, strained from its own composition's stress-free polar phase. A barrier is its top over the starting state, so it leaves out the larger climb from any lower structure on the way. On a free path the rows of atoms needn't reverse in step, so its barrier depends on the cell's size. The main method is r²SCAN+rVV10. The other methods have only the saddle that is highest in the main one. Barriers have no measured values. The nearest checks against measurements follow, for r²SCAN+rVV10. The steepest slope of a uniform reversal's energy against its polarisation, on the route where it's least, against the coercive fields along c of (111) HfO2 films with Ce, Y or Zr: 7.7 times as large on 5 values (mark 50%). This missed our marks. Films switch by nuclei and moving walls."], "members": [{"member": "-2%", "note": "Its own record lists a doubt. In PET-MAD the free path passes through a structure 31 meV per formula unit below both polar states. The barrier that is given counts from the start, and the climb out of that structure is larger.", "r²SCAN+rVV10": 27.7, "r²SCAN": 28.7, "PBEsol": 26.1, "LDA": 28.9, "HSE06": 32.5}, {"member": "0%", "r²SCAN+rVV10": 33.8, "r²SCAN": 34.8, "PBEsol": 30.8, "LDA": 32.8, "HSE06": 38.1}, {"member": "2%", "note": "Its own record lists a doubt. In PBEsol and LDA no saddle was found near the free path's top, so it has no value there. In PET-MAD the free path passes through a structure 58 meV per formula unit below both polar states. The barrier that is given counts from the start, and the climb out of that structure is larger. On the free path HSE06 has only a point at the r²SCAN+rVV10 top, and is much lower there. Its own top may lie elsewhere on that path and be higher.", "r²SCAN+rVV10": 20.9, "r²SCAN": 13.4, "HSE06": 6.6}], "agreement": {"margin": 2.0, "all methods": {"on_each_member's_sign": {"agree": 3, "disagree": 0}, "on_each_pair's_order": {"agree": 3, "disagree": 0}}, "r²SCAN against r²SCAN+rVV10": {"on_each_member's_sign": {"agree": 3, "disagree": 0}, "on_each_pair's_order": {"agree": 3, "disagree": 0}, "mean_difference": -1.83, "mean_absolute_difference_as_percent_of_the_mean_size": 11.5, "mean_absolute_difference_in_changes_between_members_as_percent_of_their_mean_size": 65.9}, "HSE06 against r²SCAN+rVV10": {"on_each_member's_sign": {"agree": 3, "disagree": 0}, "on_each_pair's_order": {"agree": 3, "disagree": 0}, "mean_difference": -1.73, "mean_absolute_difference_as_percent_of_the_mean_size": 28.4, "mean_absolute_difference_in_changes_between_members_as_percent_of_their_mean_size": 148.1}, "PBEsol against r²SCAN+rVV10": {"on_each_member's_sign": {"agree": 2, "disagree": 0}, "on_each_pair's_order": {"agree": 1, "disagree": 0}, "mean_difference": -2.3, "mean_absolute_difference_as_percent_of_the_mean_size": 7.5, "mean_absolute_difference_in_changes_between_members_as_percent_of_their_mean_size": 23.0}, "LDA against r²SCAN+rVV10": {"on_each_member's_sign": {"agree": 2, "disagree": 0}, "on_each_pair's_order": {"agree": 1, "disagree": 0}, "mean_difference": 0.1, "mean_absolute_difference_as_percent_of_the_mean_size": 3.6, "mean_absolute_difference_in_changes_between_members_as_percent_of_their_mean_size": 36.1}}}, {"quantity": "the polarisation that reverses by the tetragonal structure, in μC/cm²", "methods_and_checks": ["DFT, from structures that the learned potential PET-MAD proposed. Each semilocal functional has its own relaxations, and any other method is a single point on those of r²SCAN+rVV10. A film is a bulk cell, strained from its own composition's stress-free polar phase. The nearest checks against measurements follow, for r²SCAN+rVV10. The polarisation by the tetragonal route, against spontaneous ones inferred from Y-doped HfO2 films: 12% off on 3 values (mark 20%). This met our marks. That polarisation, against √3 times the remanent one of (111) HfO2 films with Ce, Y or Zr: 2.1 times as large on 5 values (mark 20%); the changes are 46% off; 2 of 2 go the right way. This missed our marks. A remanent value counts only the part of a film that is polar and switches."], "members": [{"member": "-2%", "r²SCAN+rVV10": 61.2, "r²SCAN": 59.5, "PBEsol": 61.6, "LDA": 62.7}, {"member": "0%", "r²SCAN+rVV10": 54.7, "r²SCAN": 52.4, "PBEsol": 55.4, "LDA": 57.6}, {"member": "2%", "r²SCAN+rVV10": 47.1, "r²SCAN": 43.8, "PBEsol": 48.2, "LDA": 52.0}], "agreement": {"margin": 0.3, "all methods": {"on_each_member's_sign": {"agree": 3, "disagree": 0}, "on_each_pair's_order": {"agree": 3, "disagree": 0}}, "r²SCAN against r²SCAN+rVV10": {"on_each_member's_sign": {"agree": 3, "disagree": 0}, "on_each_pair's_order": {"agree": 3, "disagree": 0}, "mean_difference": -2.43, "mean_absolute_difference_as_percent_of_the_mean_size": 4.5, "mean_absolute_difference_in_changes_between_members_as_percent_of_their_mean_size": 11.3}, "PBEsol against r²SCAN+rVV10": {"on_each_member's_sign": {"agree": 3, "disagree": 0}, "on_each_pair's_order": {"agree": 3, "disagree": 0}, "mean_difference": 0.733, "mean_absolute_difference_as_percent_of_the_mean_size": 1.3, "mean_absolute_difference_in_changes_between_members_as_percent_of_their_mean_size": 5.0}, "LDA against r²SCAN+rVV10": {"on_each_member's_sign": {"agree": 3, "disagree": 0}, "on_each_pair's_order": {"agree": 3, "disagree": 0}, "mean_difference": 3.1, "mean_absolute_difference_as_percent_of_the_mean_size": 5.7, "mean_absolute_difference_in_changes_between_members_as_percent_of_their_mean_size": 24.1}}}, {"quantity": "the polarisation that reverses across the cation planes, in μC/cm²", "methods_and_checks": ["DFT, from structures that the learned potential PET-MAD proposed. Each semilocal functional has its own relaxations, and any other method is a single point on those of r²SCAN+rVV10. A film is a bulk cell, strained from its own composition's stress-free polar phase. The nearest checks against measurements follow, for r²SCAN+rVV10. The polarisation by the tetragonal route, against spontaneous ones inferred from Y-doped HfO2 films: 12% off on 3 values (mark 20%). This met our marks. That polarisation, against √3 times the remanent one of (111) HfO2 films with Ce, Y or Zr: 2.1 times as large on 5 values (mark 20%); the changes are 46% off; 2 of 2 go the right way. This missed our marks. A remanent value counts only the part of a film that is polar and switches."], "members": [{"member": "-2%", "r²SCAN+rVV10": 63.9, "r²SCAN": 65.0, "PBEsol": 64.1, "LDA": 64.9}, {"member": "0%", "r²SCAN+rVV10": 65.4, "r²SCAN": 67.1, "PBEsol": 65.3, "LDA": 64.9}, {"member": "2%", "r²SCAN+rVV10": 68.4, "r²SCAN": 71.1, "PBEsol": 67.8, "LDA": 65.8}], "agreement": {"margin": 0.3, "all methods": {"on_each_member's_sign": {"agree": 3, "disagree": 0}, "on_each_pair's_order": {"agree": 2, "disagree": 0, "too_close_to_tell": 1}}, "r²SCAN against r²SCAN+rVV10": {"on_each_member's_sign": {"agree": 3, "disagree": 0}, "on_each_pair's_order": {"agree": 3, "disagree": 0}, "mean_difference": 1.83, "mean_absolute_difference_as_percent_of_the_mean_size": 2.8, "mean_absolute_difference_in_changes_between_members_as_percent_of_their_mean_size": 35.6}, "PBEsol against r²SCAN+rVV10": {"on_each_member's_sign": {"agree": 3, "disagree": 0}, "on_each_pair's_order": {"agree": 3, "disagree": 0}, "mean_difference": -0.167, "mean_absolute_difference_as_percent_of_the_mean_size": 0.5, "mean_absolute_difference_in_changes_between_members_as_percent_of_their_mean_size": 17.8}, "LDA against r²SCAN+rVV10": {"on_each_member's_sign": {"agree": 3, "disagree": 0}, "on_each_pair's_order": {"agree": 2, "disagree": 0, "too_close_to_tell": 1}, "mean_difference": -0.7, "mean_absolute_difference_as_percent_of_the_mean_size": 2.1, "mean_absolute_difference_in_changes_between_members_as_percent_of_their_mean_size": 80.0}}}]}